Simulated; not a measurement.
{"formula": "Ge2SeS", "space_group": "Pmc2_1", "property": "point defect", "of": {"defect": "Ga on Ge's site", "site": ["Ge", "2b", 0.5, 0.3558, 0.2485]}, "method": {"name": "r²SCAN+rVV10 supercell at one k-point, searched from several starting structures in PBEsol, corrected for its size, and set against HSE06's band edges", "program": "VASP 6.6.1, with our DFT code for the band edges and the permittivity, and pydefect 0.10.1 for the correction", "known_error": "Twenty donors' levels were 0.15 eV from measured ones on average, but the seven deeper than 0.1 eV were 0.4 off and the worst 1.4; formation energies were 0.5 eV off for Schottky and Frenkel pairs, nearly all in halides, and a like calculation of neutral oxygen vacancies was 0.8 eV off."}, "notes": ["The remaining notes are on the crystal's structure and ground state.", "The gap in r²SCAN+rVV10 is typically 20 to 30% too narrow, by our tests."], "caution": "Some of these results are doubtful; see the notes after them.", "structure": {"cell": {"a": 3.703, "b": 4.499, "c": 10.748}, "sites": [["Ge", "2a", 0, 0.1086, 0], ["Ge", "2b", 0.5, 0.3558, 0.2485], ["Se", "2a", 0, 0.2617, 0.7685], ["S", "2b", 0.5, 0.2392, 0.4682]], "relaxed_in": "r²SCAN+rVV10", "starting_structure": "a calculated one from the Materials Project"}, "values": {"host_band_gap_eV": 1.55, "stable_charges": [1, 0, -1], "transition_levels": [{"charges": "+1/0", "above_valence_band_eV": 0.4, "below_conduction_band_eV": 1.15}, {"charges": "0/-1", "above_valence_band_eV": 0.53, "below_conduction_band_eV": 1.02}], "formation_energy_with_fermi_level_at_valence_band_top_eV": {"+1": 0.74, "0": 1.14, "-1": 1.67}, "formation_energy_with_fermi_level_in_mid_gap_eV": 0.89, "growth_for_these_energies": {"favours_the_defect": "most", "chemical_potentials_from_elements_at_0_K_eV": {"Ga": -1.14, "Ge": 0.0}, "in_equilibrium_with": ["the phases into which the crystal would decompose, in its place", "elemental Ge", "solid GeSe from Alexandria", "solid Ga₂S₃ from the Materials Project"]}, "unpaired_electrons": {"+1": 0, "0": 1, "-1": 0}, "capture_of_a_carrier": {"charge_before": 0, "captures": "electron", "zero_phonon_line_eV": 1.02, "relaxation_energy_eV": 0.45, "mean_phonon_energy_meV": 22, "huang_rhys_factor": 21.1, "classical_barrier_to_nonradiative_capture_eV": 0.18, "emission_peak_if_radiative_eV": 0.57, "emission_width_at_300_K_eV": 0.37}}, "ground_state": {"method": "r²SCAN+rVV10", "program": "our DFT code", "energy_above_hull_meV_per_atom": 31, "magnetic_order": "none"}, "notes_on_the_results": {"notes": ["Charges from +1 to −1 were calculated, in a supercell of 48 atoms whose images lie 9.7 Å apart. There, at one mean-value k-point, away from Γ, VASP relaxed eight defect structures with PBEsol, and then, with r²SCAN+rVV10, the best at each charge that the defect held. A relaxation stops, often at its first step in the second functional, once it is predicted to gain under 4 meV more in the first or 8 meV in the second, and that gain is counted. One that runs out of steps may have up to 50 meV left. The size correction (after Kumagai and Oba) uses a static permittivity of 17 to 22 by axis. Of two sites it is on the one that is lowest at a charge of −1, by 0.01 eV in PBEsol. Its other charges were started only there, and on another site its levels may differ.", "Aligned by the mean electrostatic potential, HSE06's valence-band top lies 0.11 eV below r²SCAN+rVV10's, and its conduction-band bottom 0.21 eV above r²SCAN+rVV10's, whose gap is 1.24 eV with the supercell's settings. Unless it is said below, a deep level stays put while those edges move, so its depth changes by that edge's shift.", "At a charge of −1, it has 1 S at 2.61 Å, 2 Se at 2.63 Å and 2 Ge at 3.01 to 3.09 Å, where Ge had 1 S at 2.42 Å and 2 Se at 2.54 Å, and lies 0.3 Å off the site. At a charge of 0, with one unpaired electron and 41% of the atoms' spin on one Ga, it has 1 S at 2.38 Å and 2 Se at 2.49 Å, where Ge had 1 S at 2.42 Å and 2 Se at 2.54 Å. At a charge of +1, it has 1 S at 2.21 Å and 2 Se at 2.34 Å, where Ge had 1 S at 2.42 Å and 2 Se at 2.54 Å, and lies 0.8 Å off the site.", "These energies put the crystal 31 meV per atom above its competing phases of other formulas, so it is taken as level with them, which narrows the chemical potentials' range or fixes them.", "At a charge of 0 the defect can capture an electron from the conduction-band bottom, which frees 1.02 eV. The atoms then move, by 5.9 amu^½ Å in mass-weighted distance, and give 0.45 eV to phonons, so the emission peaks at 0.57 eV. Of that relaxation, 0.08 eV is the correction for the cell's size, mostly for the ions' polarisation beyond it. The motion and its forces are only those within the cell. By the forces that set off that motion, the phonons' mean energy is 22 meV, and so the Huang–Rhys factor is 21. That makes the band 0.23 eV wide at half its height in the cold, and 0.37 eV at 300 K. The two states' parabolas cross 0.18 eV up, which is the classical barrier to capture without light. Any error in HSE06's gap passes into these energies. Stiff modes rule the phonons' mean energy, so the Huang–Rhys factor is a lower bound. In our tests in GaN, this method's emission peaks were 0.15 to 0.9 eV too low.", "The charge 0 is stable by only 0.06 eV, which is within this method's error, so it may not be stable at all. Only the nearest neighbours are listed, so longer bonds may be left out."]}, "run_times": {"this_property": ["Our DFT code, r²SCAN single point, 2 runs (8 atoms): 10 s (60 k-points) and 10 s (210 k-points) on 4 vCPUs (Intel Xeon 6975P-C).", "Our DFT code, r²SCAN single point with band energies, 5 runs (8 atoms): from 6 s (60 k-points, bands at 10 k-points) to 17 s (60 k-points, bands at 84 k-points) on 4 vCPUs, summing to 50 s.", "Our DFT code, HSE06 single point with band energies (8 atoms, 96 k-points, bands at 4 k-points): 69 s on 16 vCPUs (AMD EPYC).", "Our DFT code, r²SCAN DFPT Γ-point phonons, permittivity and Born charges with their ground state (8 atoms, 120 k-points, 360-point k-mesh for the density and further k-points of its own for the field's response): 1.8 min on 16 vCPUs (AMD EPYC).", "pydefect, finite-size charge corrections, 9 runs: 2 to 4 s each on 4 vCPUs (AMD EPYC), summing to 22 s.", "Its runs, timed or not, include those on the perfect crystal, and any on an element, but not those behind its hull of competing phases."]}}